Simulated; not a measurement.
{"formula": "Ca2NiAs2", "space_group": "C2/m", "property": "Bader charges", "method": {"name": "r²SCAN, with Bader's analysis of the density", "program": "our DFT code", "known_error": "In our tests on over 100 crystals, our DFT code's and VASP's mean charges of an element differed by 0.01 e in the median, and by about 0.3 e at most, in perchlorates, where our DFT code's match a calculation with all the electrons."}, "notes": ["Sites are numbered by element in the order of the structure's list, and are given only where an element's atoms differ by 0.05 e or more.", "A Bader charge is not an oxidation state: in a salt it's usually smaller, and in an alloy it also counts how the atoms share the space.", "Our own script averages the atoms' charges, and gives any maximum of the density on a bond between two like atoms of a non-metal or metalloid to those atoms.", "Electrons between the atoms, as in an electride, count as an atom's unless the density has a maximum there."], "structure": {"cell": {"a": 10.926, "b": 3.968, "c": 10.607, "beta": 110.46}, "sites": [["Ca", "4i", 0.0857, 0, 0.4], ["Ca", "4i", 0.308, 0, 0.8599], ["Ni", "4i", 0.4241, 0, 0.183], ["As", "4i", 0.046, 0, 0.9058], ["As", "4i", 0.3433, 0, 0.355]], "relaxed_in": "r²SCAN", "starting_structure": "a calculated one from the Alexandria database"}, "values": {"mean_charges_e": {"Ca": 1.41, "Ni": -0.37, "As": -1.23}, "charges_of_unlike_sites_e": {"As1": -0.9, "As2": -1.56}, "mean_basin_volumes_Å3": {"Ca": 14.2, "Ni": 18.1, "As": 30.5}}, "ground_state": {"method": "r²SCAN", "program": "our DFT code", "energy_above_hull_meV_per_atom": 50, "magnetic_order": "none"}, "run_times": {"this_property": ["Our DFT code, r²SCAN single point with Bader charges (10 atoms, 432 k-points): 14 s on 16 vCPUs (AMD EPYC)."]}}